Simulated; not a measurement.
{"series": "Permittivity and gap: rutile TiO₂ with 2 Sc for Ti and 1 O vacancy in 8 formula units, in the lowest arrangement found, as a (hkl) film at −2% biaxial strain", "what_changes": "the film's plane", "about": "These values are gathered from the members' own records, and the series may have further members that aren't given here. A pair of members is compared in the methods that have both. The methods disagree on it if two put it in opposite orders, each by more than any stated margin, and it's otherwise too close to tell if one is within that margin. Signs are counted likewise. A percentage is null where the mean size is within the margin. Agreement between methods doesn't show that they're right.", "quantities": [{"quantity": "1000 over the static permittivity normal to the film", "methods_and_checks": ["DFT in VASP at 0 K, in small ordered cells, from structures that the learned potential PET-MAD proposed. Each functional has its own relaxations. A ferroelectric cell's permittivity is that of one frozen domain. So a dopant or strain that makes it more polar can lower it here, and yet raise it at room temperature, by bringing the Curie point nearer. No such permittivity has a check against measurements. Of the checks against measurements that bear on such cells, r²SCAN+rVV10 passed 1 and missed 4, as the members' records say. It missed the check of changes with doping and alloying. A doped cell is one arrangement in one shape of cell, either of which can decide the sign of a change. Undoped rutile TiO₂ is much too soft here. Its permittivity in r²SCAN+rVV10 is about 270 along a and 440 along c, against a measured 90 and 167 at room temperature, and 115 and 251 at 4 K (Samara and Peercy). So it probably turns polar too readily with strain or dopants. In PBEsol even the stress-free crystal distorts, by its vibration at (½, ½, ¼), which the real one doesn't."], "members": [{"member": "(001)", "note": "As the cell repeats, its added Sc atoms form endless sheets of sites under 4.7 Å apart. By formal charges, its ions' shifts give a polarisation in µC/cm² of 7.3 in r²SCAN+rVV10, 7.9 in PBEsol and 6.1 in the LDA.", "r²SCAN+rVV10": 23.9, "PBEsol": 22.6, "LDA": 24.3}, {"member": "(110)", "note": "As the cell repeats, its added Sc atoms form endless sheets of sites under 4.7 Å apart. By formal charges, its ions' shifts give a polarisation in µC/cm² of 10.1 in r²SCAN+rVV10, 10.1 in PBEsol and 9.8 in the LDA. Its own record lists a doubt.", "r²SCAN+rVV10": 58.9, "PBEsol": 56.1, "LDA": 56.3}], "agreement": {"margin": 0.6, "all methods": {"on_each_member's_sign": {"agree": 2, "disagree": 0}, "on_each_pair's_order": {"agree": 1, "disagree": 0}}, "PBEsol against r²SCAN+rVV10": {"on_each_member's_sign": {"agree": 2, "disagree": 0}, "on_each_pair's_order": {"agree": 1, "disagree": 0}, "mean_difference": -2.05, "mean_absolute_difference_as_percent_of_the_mean_size": 5.0, "mean_absolute_difference_in_changes_between_members_as_percent_of_their_mean_size": 4.3}, "LDA against r²SCAN+rVV10": {"on_each_member's_sign": {"agree": 2, "disagree": 0}, "on_each_pair's_order": {"agree": 1, "disagree": 0}, "mean_difference": -1.1, "mean_absolute_difference_as_percent_of_the_mean_size": 3.6, "mean_absolute_difference_in_changes_between_members_as_percent_of_their_mean_size": 8.6}}}, {"quantity": "1000 over the mean static permittivity", "methods_and_checks": ["DFT in VASP at 0 K, in small ordered cells, from structures that the learned potential PET-MAD proposed. Each functional has its own relaxations. A ferroelectric cell's permittivity is that of one frozen domain. So a dopant or strain that makes it more polar can lower it here, and yet raise it at room temperature, by bringing the Curie point nearer. No such permittivity has a check against measurements. Of the checks against measurements that bear on such cells, r²SCAN+rVV10 passed 1 and missed 4, as the members' records say. It missed the check of changes with doping and alloying. A doped cell is one arrangement in one shape of cell, either of which can decide the sign of a change. Undoped rutile TiO₂ is much too soft here. Its permittivity in r²SCAN+rVV10 is about 270 along a and 440 along c, against a measured 90 and 167 at room temperature, and 115 and 251 at 4 K (Samara and Peercy). So it probably turns polar too readily with strain or dopants. In PBEsol even the stress-free crystal distorts, by its vibration at (½, ½, ¼), which the real one doesn't."], "members": [{"member": "(001)", "note": "As the cell repeats, its added Sc atoms form endless sheets of sites under 4.7 Å apart. By formal charges, its ions' shifts give a polarisation in µC/cm² of 7.3 in r²SCAN+rVV10, 7.9 in PBEsol and 6.1 in the LDA.", "r²SCAN+rVV10": 27.0, "PBEsol": 26.0, "LDA": 26.6}, {"member": "(110)", "note": "As the cell repeats, its added Sc atoms form endless sheets of sites under 4.7 Å apart. By formal charges, its ions' shifts give a polarisation in µC/cm² of 10.1 in r²SCAN+rVV10, 10.1 in PBEsol and 9.8 in the LDA. Its own record lists a doubt.", "r²SCAN+rVV10": 36.5, "PBEsol": 34.9, "LDA": 36.3}], "agreement": {"margin": 0.5, "all methods": {"on_each_member's_sign": {"agree": 2, "disagree": 0}, "on_each_pair's_order": {"agree": 1, "disagree": 0}}, "PBEsol against r²SCAN+rVV10": {"on_each_member's_sign": {"agree": 2, "disagree": 0}, "on_each_pair's_order": {"agree": 1, "disagree": 0}, "mean_difference": -1.3, "mean_absolute_difference_as_percent_of_the_mean_size": 4.1, "mean_absolute_difference_in_changes_between_members_as_percent_of_their_mean_size": 6.3}, "LDA against r²SCAN+rVV10": {"on_each_member's_sign": {"agree": 2, "disagree": 0}, "on_each_pair's_order": {"agree": 1, "disagree": 0}, "mean_difference": -0.3, "mean_absolute_difference_as_percent_of_the_mean_size": 0.9, "mean_absolute_difference_in_changes_between_members_as_percent_of_their_mean_size": 2.1}}}, {"quantity": "the permittivity between fields of ±1 MV/cm normal to the film", "methods_and_checks": ["DFT in VASP at 0 K, in small ordered cells, from structures that the learned potential PET-MAD proposed. Each functional has its own relaxations. Of the checks against measurements that bear on such cells, r²SCAN+rVV10 passed none and missed 1, as the members' records say. A doped cell is one arrangement in one shape of cell, either of which can decide the sign of a change."], "members": [{"member": "(001)", "note": "As the cell repeats, its added Sc atoms form endless sheets of sites under 4.7 Å apart.", "r²SCAN+rVV10": 41.7, "PBEsol": 44.2, "LDA": 41.0}, {"member": "(110)", "note": "As the cell repeats, its added Sc atoms form endless sheets of sites under 4.7 Å apart. Its own record lists a doubt.", "r²SCAN+rVV10": 17.0, "PBEsol": 17.8, "LDA": 17.7}], "agreement": {"margin": 1.2, "all methods": {"on_each_member's_sign": {"agree": 2, "disagree": 0}, "on_each_pair's_order": {"agree": 1, "disagree": 0}}, "PBEsol against r²SCAN+rVV10": {"on_each_member's_sign": {"agree": 2, "disagree": 0}, "on_each_pair's_order": {"agree": 1, "disagree": 0}, "mean_difference": 1.65, "mean_absolute_difference_as_percent_of_the_mean_size": 5.6, "mean_absolute_difference_in_changes_between_members_as_percent_of_their_mean_size": 6.9}, "LDA against r²SCAN+rVV10": {"on_each_member's_sign": {"agree": 2, "disagree": 0}, "on_each_pair's_order": {"agree": 1, "disagree": 0}, "mean_difference": 0.0, "mean_absolute_difference_as_percent_of_the_mean_size": 2.4, "mean_absolute_difference_in_changes_between_members_as_percent_of_their_mean_size": 5.7}}}, {"quantity": "the gap, in eV", "methods_and_checks": ["DFT in VASP at 0 K, in small ordered cells, from structures that the learned potential PET-MAD proposed. Each functional has its own relaxations, but for the hybrids and any G₀W₀, which are on the r²SCAN+rVV10 structures. Of the checks against measurements that bear on such cells, HSE06 passed 1 and missed none, as the members' records say. A doped cell is one arrangement in one shape of cell, either of which can decide the sign of a change."], "members": [{"member": "(001)", "note": "As the cell repeats, its added Sc atoms form endless sheets of sites under 4.7 Å apart.", "r²SCAN+rVV10": 2.71, "PBEsol": 2.34, "LDA": 2.29, "HSE06": 3.98, "dielectric-dependent hybrid": 3.9}, {"member": "(110)", "note": "As the cell repeats, its added Sc atoms form endless sheets of sites under 4.7 Å apart. Its own record lists a doubt.", "r²SCAN+rVV10": 2.89, "PBEsol": 2.51, "LDA": 2.42, "HSE06": 4.14, "dielectric-dependent hybrid": 4.14}], "agreement": {"margin": 0.02, "all methods": {"on_each_member's_sign": {"agree": 2, "disagree": 0}, "on_each_pair's_order": {"agree": 1, "disagree": 0}}, "PBEsol against r²SCAN+rVV10": {"on_each_member's_sign": {"agree": 2, "disagree": 0}, "on_each_pair's_order": {"agree": 1, "disagree": 0}, "mean_difference": -0.375, "mean_absolute_difference_as_percent_of_the_mean_size": 13.4, "mean_absolute_difference_in_changes_between_members_as_percent_of_their_mean_size": 5.6}, "LDA against r²SCAN+rVV10": {"on_each_member's_sign": {"agree": 2, "disagree": 0}, "on_each_pair's_order": {"agree": 1, "disagree": 0}, "mean_difference": -0.445, "mean_absolute_difference_as_percent_of_the_mean_size": 15.9, "mean_absolute_difference_in_changes_between_members_as_percent_of_their_mean_size": 27.8}, "HSE06 against r²SCAN+rVV10": {"on_each_member's_sign": {"agree": 2, "disagree": 0}, "on_each_pair's_order": {"agree": 1, "disagree": 0}, "mean_difference": 1.26, "mean_absolute_difference_as_percent_of_the_mean_size": 45.0, "mean_absolute_difference_in_changes_between_members_as_percent_of_their_mean_size": 11.1}, "dielectric-dependent hybrid against r²SCAN+rVV10": {"on_each_member's_sign": {"agree": 2, "disagree": 0}, "on_each_pair's_order": {"agree": 1, "disagree": 0}, "mean_difference": 1.22, "mean_absolute_difference_as_percent_of_the_mean_size": 43.6, "mean_absolute_difference_in_changes_between_members_as_percent_of_their_mean_size": 33.3}}}]}